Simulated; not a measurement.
{"formula": "SiO2", "space_group": "P4_32_12", "property": "refractive index and optical absorption", "method": {"name": "r²SCAN by independent particles, moved to HSE06's gap, without excitons, local fields, phonons or spin–orbit coupling", "program": "dft", "known_error": "In our tests on 54 crystals with direct gaps over 1.2 eV, it missed the refractive index measured below the gap by 3% on average, while Abbe numbers were about a quarter too high, and absorption near the edge was often only half the measured."}, "notes": ["The onsets share the error of HSE06's gap. In our tests on 19 crystals other than halides to which it gave over 6 eV, HSE06 missed the measured gap, mostly an edge of absorption, by 0.65 eV on average, and was usually too narrow.", "The remaining notes are on the crystal's structure and ground state.", "A real form can lie above another if it is made at high pressure or temperature. DFT can also misrank two forms, as r²SCAN puts rutile above anatase, and hcp Co above bcc.", "The gap in r²SCAN is typically 20 to 30% too narrow, by our tests."], "caution": "The crystal's structure or ground state is in some doubt; see the notes after the results.", "structure": {"cell": {"a": 7.527, "c": 8.645}, "sites": [["Si", "4a", 0.085, 0.085, 0], ["Si", "8b", 0.1194, 0.6749, 0.999], ["O", "8b", 0.0576, 0.3753, 0.404], ["O", "8b", 0.1191, 0.8836, 0.4521], ["O", "8b", 0.1359, 0.2057, 0.1469]], "relaxed_in": "r²SCAN", "starting_structure": "a measured one from the Crystallography Open Database"}, "values": {"refractive_index_at_long_wavelengths": 1.49, "electronic_permittivity": 2.22, "refractive_index_at_589_nm": 1.5, "birefringence_at_long_wavelengths": 0.001, "birefringence_at_589_nm": 0.001, "abbe_number": 91, "onset_of_direct_absorption_at_1_per_μm_eV": 9.2, "onset_above_band_gap_eV": 1.63, "onset_of_direct_absorption_at_10_per_μm_eV": 9.52, "direct_absorption_at_589_nm_per_μm": 0, "efficiency_of_an_ideal_solar_cell_0.5_μm_thick_by_direct_absorption_percent": 0.0}, "measured": ["Measured on SiO2 (amorphous): electronic permittivity 2.13 (293 K, square of refractive index).", "Measured on SiO2 (amorphous): electronic permittivity 2.15 (high-frequency dielectric constant).", "Measured on SiO2 (α-quartz, P3121): electronic permittivity 2.4.", "Measured on SiO2 (quartz, P3121): refractive index 1.544 (at 589 nm, birefringent).", "Measured on SiO2 (quartz, P3121): refractive index 1.544 (optical frequencies).", "Measured on SiO2 (amorphous, silica glass): refractive index 1.459 (fibre).", "Measured on SiO2 (quartz, P3121): size of the birefringence 0.009 (amethyst quartz).", "Measured on SiO2 (phase not stated): size of the birefringence 0.009."], "ground_state": {"method": "r²SCAN", "program": "dft", "energy_above_hull_meV_per_atom": 11, "magnetic_order": "none"}, "notes_on_the_results": {"notes": ["Every transition is moved up by 1.21 eV, which makes the least direct gap 7.61 eV, as in HSE06. The band gap in HSE06 is 7.57 eV, and without phonons nothing is absorbed between the two.", "The transition across r²SCAN's least direct gap, at Γ, is forbidden or nearly so: its Kane energy 2|p|²/m is under 0.01 eV. The first transition at that point whose mean Kane energy is 1 eV or more lies 1.62 eV higher.", "Direct absorption that is under 1 per μm, but can still matter in a thick piece, begins at the least direct gap of 7.61 eV.", "The polarisations' onsets lie close together: their spread, from where one reaches 1 per μm to where all do, is 0.08 eV.", "Up to 15 eV, the mean ε₂, smoothed, has a peak of 2.6 at 12.3 eV.", "The remaining notes are on the crystal's structure and ground state.", "The crystal lies 11 meV per atom above another structure of this formula, a measured one (COD 9005017) in space group P3_221."]}, "run_times": {"this_property": ["HSE06 single point with band energies (36 atoms, 3×3×3 k-mesh, bands at 2 k-points): 1.7 min on 16 vCPUs (AMD EPYC).", "r²SCAN single point with independent-particle optics, 2 runs (36 atoms, 36 k-points): 25 s (1 k-point for the optics, 73 empty bands) and 8.9 min (113 empty bands) on 4 vCPUs.", "Together these used 65 vCPU-minutes."]}}